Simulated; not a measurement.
{"formula": "Ti4CuC2", "space_group": "Cmcm", "property": "electric field gradients and quadrupole couplings", "method": {"name": "r²SCAN", "program": "dft", "known_error": "In our tests on 74 crystals, 83 quadrupole couplings of various elements lay typically 10% from the measured ones, and within 25% four times in five, though small ones can be far off."}, "notes": ["The gradients are for atoms at rest. Vzz is the tensor's principal value of largest size. A coupling is the size of eQVzz/h, for the isotope's tabulated quadrupole moment Q (Stone, IAEA, INDC(NDS)-0833, 2021). A site's number counts its element's sites in the structure's order."], "caution": "Some of these results are doubtful; see the notes after them.", "values": {"sites": {"Ti1": {"Vzz_1e21_V_per_m2": 6.77, "asymmetry": 0.13, "isotope": "49Ti", "quadrupole_coupling_size_MHz": 40.5, "highest_NQR_line_MHz": 8.65}, "Ti2": {"Vzz_1e21_V_per_m2": -4.84, "asymmetry": 0.22, "isotope": "49Ti", "quadrupole_coupling_size_MHz": 28.9, "highest_NQR_line_MHz": 6.16}, "Ti3": {"Vzz_1e21_V_per_m2": 0.99, "asymmetry": 0.5, "isotope": "49Ti", "quadrupole_coupling_size_MHz": 5.92, "highest_NQR_line_MHz": 1.24}, "Cu": {"Vzz_1e21_V_per_m2": -4.04, "asymmetry": 0.37, "Vzz_axis": "along c", "isotope": "63Cu", "quadrupole_coupling_size_MHz": 21.5, "highest_NQR_line_MHz": 11.0}, "C": {"Vzz_1e21_V_per_m2": -0.27, "asymmetry": 0.6}}}, "structure": {"cell": {"a": 3.107, "b": 10.372, "c": 10.967}, "sites": [["Ti", "4a", 0, 0, 0], ["Ti", "4c", 0, 0.4265, 0.25], ["Ti", "8f", 0, 0.2617, 0.6073], ["Cu", "4c", 0, 0.1132, 0.25], ["C", "8f", 0, 0.3649, 0.0596]], "relaxed_in": "r²SCAN", "starting_structure": "a calculated one from the Alexandria database"}, "ground_state": {"method": "r²SCAN", "program": "dft", "energy_above_hull_meV_per_atom": 48, "magnetic_order": "none"}, "notes_on_the_results": {"notes": ["By Löwdin's projections, Cu's d orbitals hold 9.60 electrons, and dxy + dx²−y² − (dxz + dyz)/2 − dz² is −0.01, with z along the axis of Vzz. These counts move charge from anions to cations, so they compare only between sites with like neighbours, and to about 0.03 electron. A positive imbalance makes Vzz more positive, but uneven p orbitals, which aren't counted, often outweigh it.", "At Ti1, Ti2, Ti3 and C, a coarser mesh of k-points may change the gradient by up to a quarter, or by 0.04 × 10²¹ V/m² where it is small."]}, "run_times": {"this_property": ["r²SCAN single point with electric field gradients, 2 runs (14 atoms): 11 s (576 k-points) and 17 s (1,200 k-points) on 16 vCPUs (Intel Xeon).", "r²SCAN single point (14 atoms, 576 k-points): 16 s on 16 vCPUs (Intel Xeon).", "Together these used 12 vCPU-minutes."]}}